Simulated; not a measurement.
{"what": "The least recoil energy that knocks Ti off a surface, as in sputtering and in the ion step of plasma atomic layer etching", "surface": "TiN(111), with a full layer of NH in the places of the next N", "kick": "It's given to the Ti atom, along the outward normal.", "series": "Other records change the material, its ending, the modifier, its coverage, the kicked atoms or the angle.", "method": "Born–Oppenheimer molecular dynamics in plane-wave PAW DFT, with r²SCAN in VASP, a cutoff of 400 eV and no dipole correction. It has a shifted 2×2 mesh, Gaussian smearing of 0.2 eV, whose free energy it follows, and the PAW files H, N, O and Ti_pv.", "search": "The kicked atoms are given one common velocity, and the rest start still, at 0 K. Velocity Verlet moves them on VASP's forces, with no thermostat and a time step that keeps each move under about 0.1 Å. As bonds stretch, the electrons are solved again from spin-polarised starts, and a lower state is taken. A trial near the threshold then goes back to about where that state became the lower. The energy that it still gains is added to the outward motion of the kicked atoms and their ligands. A trial ends once the leading atom has turned back, or has come clear, with whatever it carries, by 2.5 Å more than the covalent radii's sum and at least 4 Å, or by 0.8 Å less once it's over the whole slab and pulled by under 0.2 eV/Å. One that does neither in 1.6 ps or 700 steps, or that nears the slab's next image, counts as not leaving. One that is clear counts as leaving if it has energy to spare. That is its kinetic energy along the normal, less the binding that remains and the numerical drift of the total energy, of which a hot molecule, or one with atoms that weren't kicked, is charged only its rise's share. The binding comes from the slab and the fragment calculated apart, each neutral and as it stands. Kicks are tried until one that takes it off and one that doesn't lie within 6%. That assumes that a stronger kick never does less, which can fail where the atom runs into others or can take them with it.", "limits": "This is one site and one direction, and counts only the first flight. What leaves is taken to be neutral, and the electrons stay in their lowest state that was found. Their total spin is free to change, which a real flight may be too quick for, and would then cost more. There are no vibrations, which would spread the threshold, and no spin–orbit coupling, which would lower it for a heavy open-shell atom. It isn't the ion energy at which sputtering begins, since an ion passes on only part of its energy, and that has to be turned outwards.", "check_against_measurements": "Three thresholds in r²SCAN were checked against electron-beam damage. A threshold's largest part is the energy to free an atom, which was checked by 24 elements' cohesive energies, without zero-point or spin–orbit terms. In r²SCAN those are a mean of 0.36 eV (6%) off, and the differences between elements 0.51 eV (25%), of which 94% have the right sign. The three thresholds meet the marks that were set beforehand, and those differences miss theirs, of 20%. Neither check has a surface of this sort, so it's unchecked.", "slab": "Ti₄₈H₁₂N₄₈O₁₂, over 93 Å². The slab was cut from the bulk crystal, with 7 atomic layers, of which 4 are Ti. The lowest 3 are held at the bulk's places. A held layer of O covers its back. The full, ordered layer is an idealised ending. Its lattice is r²SCAN+rVV10's, from our DFT code. Its free atoms were relaxed in r²SCAN in VASP, to a largest force of 0.04 eV/Å.", "threshold_in_r²SCAN": {"no_threshold": "The search was stopped unfinished, for want of computing time. A kick of 15.91 eV took the Ti off, as Ti. The threshold may be much lower."}, "the_kicked_atoms": {"about": "In r²SCAN, before the kick. Bonds are judged by distance, up to 1.25 times the covalent radii's sum, but none is counted between a compound's cations, and only one for an H on a non-metal. Bader's charges scatter by about 0.1 e between like atoms.", "kicked_mass_Da": 47.9, "depth_of_the_Ti_under_the_highest_atom_Å": 2.09, "bonds_to_the_rest_Å": {"Ti–N": [2.03, 2.03, 2.04, 2.12, 2.13, 2.13]}, "in_the_way": "Going straight, a kicked Ti would pass 1.72 Å from N 84. They're 2.03 Å apart at rest, and their covalent radii sum to 2.31. So it probably has to squeeze past, and the threshold may not be a measure of its bonds alone.", "Bader_charges_e": {"the_kicked_Ti": 1.92, "mean_of_the_atoms_that_hold_it": {"N": -1.62}}}, "frozen_removal_energy": {"about": "The energy to take the kicked atoms far away with every atom frozen, theirs and the slab's, as single points on the r²SCAN structure. The slab and the free atoms are each neutral, and each the lowest that a few starting spins led to. The other methods start from r²SCAN's electronic states, and only rVV10 has long-range dispersion. Nothing relaxes, so it's more than a desorption energy.", "eV": {"r²SCAN": 11.77, "r²SCAN+rVV10": 12.12, "PBEsol": 13.19, "RPBE": 11.04}, "the_methods": "agree that it costs energy", "spread_eV": 2.14, "spread_%_of_r²SCAN's": 18.2, "moments_in_r²SCAN_μB": {"free Ti": 4, "the slab that is left": 0.01}, "note": "That is r²SCAN's lowest state of the free atom, but the real one's has 2 unpaired electrons, by ASE's table."}, "trials_in_r²SCAN": [{"kick_eV": 15.91, "outcome": "Ti leaves", "after_fs": 138, "steps_calculated": 113, "highest_rise_Å": 4.98, "kinetic_energy_along_the_normal_eV": 0.51, "binding_that_remains_eV": 0.41, "spare_eV": 0.22, "drift_of_the_total_energy_%_of_the_kick": -0.7}, {"kick_eV": 16.78, "outcome": "Ti leaves", "after_fs": 125, "steps_calculated": 99, "highest_rise_Å": 5.32, "kinetic_energy_along_the_normal_eV": 1.25, "binding_that_remains_eV": 0.38, "spare_eV": 0.87, "drift_of_the_total_energy_%_of_the_kick": 0.0}], "tests_of_the_method": {"The frozen removal energy in r²SCAN on a shifted 3×3 mesh": {"eV": 11.83, "difference_eV": 0.05, "difference_%": 0.5}}, "structure": {"about": "In Å, with atoms counted from 0.", "cell": [[10.347, 0.0, 0.0], [-5.174, 8.961, 0.0], [0.0, 0.0, 24.4]], "symbols": ["Ti", "Ti", "Ti", "Ti", "Ti", "Ti", "Ti", "Ti", "Ti", "Ti", "Ti", "Ti", "N", "N", "N", "N", "N", "N", "N", "N", "N", "N", "N", "N", "Ti", "Ti", "Ti", "Ti", "Ti", "Ti", "Ti", "Ti", "Ti", "Ti", "Ti", "Ti", "N", "N", "N", "N", "N", "N", "N", "N", "N", "N", "N", "N", "Ti", "Ti", "Ti", "Ti", "Ti", "Ti", "Ti", "Ti", "Ti", "Ti", "Ti", "Ti", "N", "N", "N", "N", "N", "N", "N", "N", "N", "N", "N", "N", "Ti", "Ti", "Ti", "Ti", "Ti", "Ti", "Ti", "Ti", "Ti", "Ti", "Ti", "Ti", "N", "H", "N", "H", "N", "H", "N", "H", "N", "H", "N", "H", "N", "H", "N", "H", "N", "H", "N", "H", "N", "H", "N", "H", "O", "O", "O", "O", "O", "O", "O", "O", "O", "O", "O", "O"], "positions": [[-1.725, 2.987, 2.95], [-1.725, 5.974, 2.95], [-4.312, 7.468, 2.95], [0.862, 1.494, 2.95], [0.862, 4.481, 2.95], [3.449, 0.0, 2.95], [3.449, 2.987, 2.95], [3.449, 5.974, 2.95], [0.862, 7.468, 2.95], [6.036, 1.494, 2.95], [6.036, 4.481, 2.95], [8.623, 0.0, 2.95], [0.0, 2.987, 4.17], [0.0, 5.974, 4.17], [-2.587, 7.468, 4.17], [2.587, 1.494, 4.17], [2.587, 4.481, 4.17], [5.174, 0.0, 4.17], [5.174, 2.987, 4.17], [5.174, 5.974, 4.17], [2.587, 7.468, 4.17], [7.761, 1.494, 4.17], [-2.587, 4.481, 4.17], [0.0, 0.0, 4.17], [-0.862, 1.494, 5.389], [-0.862, 4.481, 5.389], [-3.449, 5.974, 5.389], [1.725, 0.0, 5.389], [1.725, 2.987, 5.389], [-0.862, 7.468, 5.389], [4.312, 1.494, 5.389], [4.312, 4.481, 5.389], [1.725, 5.974, 5.389], [6.898, 0.0, 5.389], [6.898, 2.987, 5.389], [4.312, 7.468, 5.389], [0.863, 1.494, 6.621], [0.863, 4.481, 6.621], [-1.724, 5.975, 6.621], [3.45, 0.0, 6.621], [3.45, 2.987, 6.621], [0.863, 7.468, 6.621], [6.036, 1.494, 6.621], [6.037, 4.481, 6.621], [3.45, 5.974, 6.621], [8.624, 0.0, 6.621], [-1.724, 2.988, 6.621], [-4.311, 7.468, 6.621], [0.001, 0.001, 7.855], [0.001, 2.988, 7.855], [-2.586, 4.482, 7.855], [-2.585, 7.469, 7.855], [2.588, 1.494, 7.855], [0.002, 5.975, 7.855], [5.174, 0.001, 7.855], [5.175, 2.988, 7.855], [2.588, 4.481, 7.855], [2.588, 7.469, 7.855], [7.762, 1.494, 7.855], [5.175, 5.975, 7.855], [1.726, 0.002, 9.078], [1.726, 2.989, 9.078], [-0.861, 4.482, 9.078], [-0.86, 7.47, 9.078], [4.313, 1.495, 9.078], [1.726, 5.976, 9.078], [6.9, 0.002, 9.078], [6.9, 2.989, 9.078], [4.313, 4.482, 9.078], [4.313, 7.47, 9.077], [-0.861, 1.495, 9.078], [-3.447, 5.976, 9.078], [-4.307, 7.474, 10.319], [0.867, 1.5, 10.319], [-1.72, 2.993, 10.319], [-1.721, 5.98, 10.319], [3.453, 0.006, 10.319], [0.866, 4.487, 10.319], [0.866, 7.474, 10.319], [6.04, 1.499, 10.319], [3.453, 2.993, 10.319], [3.453, 5.98, 10.318], [8.627, 0.006, 10.319], [6.04, 4.487, 10.319], [-2.585, 7.47, 11.394], [-2.59, 7.461, 12.412], [2.589, 1.496, 11.394], [2.584, 1.487, 12.413], [0.002, 2.99, 11.393], [-0.003, 2.98, 12.412], [0.002, 5.977, 11.393], [-0.003, 5.967, 12.412], [5.176, 0.003, 11.393], [5.171, -0.006, 12.412], [2.589, 4.483, 11.393], [2.584, 4.474, 12.412], [2.589, 7.47, 11.393], [2.584, 7.461, 12.411], [7.763, 1.496, 11.393], [7.758, 1.487, 12.412], [5.176, 2.99, 11.393], [5.17, 2.981, 12.412], [5.176, 5.976, 11.393], [5.171, 5.967, 12.411], [0.002, 0.003, 11.393], [-0.004, -0.007, 12.412], [-2.585, 4.483, 11.393], [-2.591, 4.474, 12.412], [6.898, 2.987, 2.0], [6.898, 0.0, 2.0], [4.312, 7.468, 2.0], [4.312, 4.481, 2.0], [4.312, 1.494, 2.0], [1.725, 5.974, 2.0], [1.725, 2.987, 2.0], [1.725, 0.0, 2.0], [-0.862, 7.468, 2.0], [-0.862, 4.481, 2.0], [-0.862, 1.494, 2.0], [-3.449, 5.974, 2.0]], "held_atoms": [0, 1, 2, 3, 4, 5, 6, 7, 8, 9, 10, 11, 12, 13, 14, 15, 16, 17, 18, 19, 20, 21, 22, 23, 24, 25, 26, 27, 28, 29, 30, 31, 32, 33, 34, 35, 108, 109, 110, 111, 112, 113, 114, 115, 116, 117, 118, 119], "kicked_atoms": [72], "direction_of_the_kick": [0, 0, 1], "moves_of_over_0.2_Å_by_the_end_of_the_trial_at_15.91_eV": {"Ti 72": [0.01, 0.05, 4.98], "Ti 73": [0.01, 0.0, 0.24], "Ti 75": [-0.01, -0.02, 0.22], "Ti 76": [-0.01, 0.0, 0.24], "Ti 81": [0.0, 0.01, 0.23], "Ti 82": [-0.02, -0.02, 0.23], "Ti 83": [0.01, 0.0, 0.23], "N 84": [0.4, 0.01, 0.22], "H 85": [-0.63, 0.03, -0.92], "N 102": [-0.21, -0.36, 0.18], "H 103": [0.29, 0.55, -0.87], "N 104": [-0.19, 0.33, 0.25], "H 105": [0.31, -0.49, -1.16]}}, "run_times": ["r²SCAN relaxation in VASP (120 atoms): 2,471 s on 32 vCPUs (AMD EPYC).", "single point in VASP (r²SCAN), 6 runs (119 to 120 atoms): 548 to 2,380 s each on 32 vCPUs (AMD EPYC, Intel Xeon).", "single points of a free atom or molecule in VASP, in several spin states (r²SCAN) (1 atoms): 1,972 s on 16 vCPUs (AMD EPYC).", "a leg of a r²SCAN trajectory in VASP, 18 runs (120 atoms): 4,850 to 17,491 s each on 32 vCPUs (AMD EPYC, Intel Xeon).", "single points in VASP (r²SCAN, r²SCAN+rVV10, PBEsol, RPBE), 2 runs (119 to 120 atoms): 695 to 1,327 s each on 32 vCPUs (AMD EPYC, Intel Xeon).", "single points of a free atom or molecule in VASP, in several spin states (r²SCAN, r²SCAN+rVV10, PBEsol, RPBE) (1 atoms): 1,097 s on 16 vCPUs (AMD EPYC).", "r²SCAN single point in VASP, with Bader's charges by critic2 (120 atoms): 421 s on 32 vCPUs (AMD EPYC)."]}